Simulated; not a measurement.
{"series": "The coherent twin boundary on (1 1 1) in fcc Rh, by normal strain", "what_changes": "the normal strain", "about": "These values are gathered from the members' own records, and the series may have further members that aren't given here. A pair of members is compared in the methods that have both. The methods disagree on it if two put it in opposite orders, each by more than any stated margin, and it's otherwise too close to tell if one is within that margin. Signs are counted likewise. A percentage is null where the mean size is within the margin. Agreement between methods doesn't show that they're right.", "quantities": [{"quantity": "the fault's energy, in mJ/m²", "methods_and_checks": [{"for": ["−3% of normal strain", "+3% of normal strain"], "about": "r²SCAN relaxed a member in the DFT code, with plane waves and PAW, and any other functional is a single point on that structure, scaled to its own volume but for HSE06 and TASK. The strain lies along the normal, with the plane's lattice held. Every functional's energy is at r²SCAN's constant normal stress, and counts the work done against that, which is most of the strain's effect, so their agreement on it says little. Against measured intrinsic faults in eight fcc metals, three of them from compilations, the median error was 7% (11 mJ/m²) in r²SCAN, 9% in PBEsol and 21% in RPBE. Other stackings weren't checked, nor any hcp metal but Co. The effect of strain or of carriers hasn't been checked against measurements."}, {"for": ["none"], "about": "r²SCAN relaxed a member in the DFT code, with plane waves and PAW, and any other functional is a single point on that structure, scaled to its own volume but for HSE06 and TASK. Against measured intrinsic faults in eight fcc metals, three of them from compilations, the median error was 7% (11 mJ/m²) in r²SCAN, 9% in PBEsol and 21% in RPBE. Other stackings weren't checked, nor any hcp metal but Co."}], "members": [{"member": "−3% of normal strain", "r2SCAN": 113.0, "PBEsol": 102.0, "RPBE": 86.2, "LDA": 108.0}, {"member": "none", "r2SCAN": 118.0, "PBEsol": 107.0, "RPBE": 92.5, "LDA": 112.0}, {"member": "+3% of normal strain", "r2SCAN": 108.0, "PBEsol": 99.6, "RPBE": 83.1, "LDA": 105.0}], "agreement": {"margin": 2.0, "all methods": {"on_each_member's_sign": {"agree": 3, "disagree": 0}, "on_each_pair's_order": {"agree": 3, "disagree": 0}}, "PBEsol against r2SCAN": {"on_each_member's_sign": {"agree": 3, "disagree": 0}, "on_each_pair's_order": {"agree": 3, "disagree": 0}, "mean_difference": -10.1, "mean_absolute_difference_as_percent_of_the_mean_size": 9.0, "mean_absolute_difference_in_changes_between_members_as_percent_of_their_mean_size": 26.0}, "RPBE against r2SCAN": {"on_each_member's_sign": {"agree": 3, "disagree": 0}, "on_each_pair's_order": {"agree": 3, "disagree": 0}, "mean_difference": -25.7, "mean_absolute_difference_as_percent_of_the_mean_size": 22.8, "mean_absolute_difference_in_changes_between_members_as_percent_of_their_mean_size": 19.0}, "LDA against r2SCAN": {"on_each_member's_sign": {"agree": 3, "disagree": 0}, "on_each_pair's_order": {"agree": 3, "disagree": 0}, "mean_difference": -4.67, "mean_absolute_difference_as_percent_of_the_mean_size": 4.1, "mean_absolute_difference_in_changes_between_members_as_percent_of_their_mean_size": 30.0}}}]}